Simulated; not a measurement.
{"formula": "C17H16Br2N2", "space_group": "P2_1", "property": "relaxed structure and formation energy", "method": {"name": "r²SCAN+rVV10", "program": "dft", "known_error": "On molecular and organic crystals with hydrogen in our tests, none with a Hubbard U, it put 14 formation energies 0.1 eV per atom below their measured enthalpies, and made volumes 5% too small, on average. Its competing phases and elements may have used any of our builds. Put on one zero, their energies agreed within 0.13 meV per atom in nine of ten, but about one magnetic run in fifty ended in another state."}, "notes": ["The hull is built from a list of measured and predicted phases of these elements, in the same method. Most of those were relaxed by a learned potential and then loosely by DFT, which in a few left the potential's cell as it was.", "The formation energy leaves out zero-point energy, which matters with so much hydrogen.", "The cohesive energy is relative to free atoms, and not to free molecules.", "An organic compound can lie far above the hull and still keep, since its bonds change only over high barriers.", "The groups are judged by their atoms' distances, and leave out bonds to metals.", "A label such as C1 counts that element's sites, in the structure's order.", "The formation energy is relative to graphite, H₂ molecules, N₂ molecules and solid Br₂.", "Our list of phases has no other structure of this formula, so none was compared.", "In a crystal of molecules, the gap in r²SCAN+rVV10 was typically 35 to 45% narrower than by G₀W₀ in our tests."], "values": {"formation_energy_eV_per_atom": -0.011, "energy_above_hull_meV_per_atom": 253, "cohesive_energy_eV_per_atom": 4.9, "band_gap_eV": 3.42, "gap_is_direct": false, "least_direct_gap_eV": 3.43, "density_g_per_cm3": 1.84, "volume_Å3_per_atom": 9.98, "magnetic_order": "none", "covalent_groups_of_non_metals_per_formula_unit": {"C17H16Br2N2": 1}, "dimensions_of_bonding": 0, "is_polar": true, "nearest_neighbours_Å": {"C–H": 1.08, "C–C": 1.38, "C–N": 1.42, "C–Br": 1.9}, "neighbours": {"C1, C6, C13 and C14": "1 H at 1.08 to 1.09 Å and 2 C at 1.38 to 1.40 Å (C–C–C 120 to 122°)", "C2, C4, C15 and C16": "3 C at 1.39 to 1.51 Å", "C3 and C17": "2 H at 1.09 to 1.10 Å (107° apart), 1 N at 1.47 Å and 1 C at 1.51 Å (N–C–C 112 to 113°)", "C5 and C12": "3 H at 1.09 to 1.10 Å and 1 C at 1.50 Å", "C7 and C11": "2 C at 1.40 Å and 1 N at 1.42 Å", "C8 and C10": "2 C at 1.38 to 1.40 Å (122° apart) and 1 Br at 1.90 to 1.91 Å", "C9": "2 H at 1.09 Å (110° apart) and 2 N at 1.46 Å (N–C–N 112°)", "H1, H2, H3, H4, H5, H6, H7, H8, H9, H10, H11, H12, H13, H14, H15 and H16": "1 C at 1.08 to 1.10 Å", "N1 and N2": "3 C at 1.42 to 1.47 Å", "Br1 and Br2": "1 C at 1.90 to 1.91 Å"}, "lowest_mixture_of_other_formulas": [{"formula": "C", "share_of_atoms": 0.405}, {"formula": "NH4Br", "space_group": "P-43m", "share_of_atoms": 0.324, "formation_energy_eV_per_atom": -0.6, "structure_is_from": "the Materials Project"}, {"formula": "CH4", "space_group": "I-43m", "share_of_atoms": 0.27, "formation_energy_eV_per_atom": -0.258, "structure_is_from": "the Materials Project"}], "energy_above_that_mixture_meV_per_atom": 253}, "structure": {"cell": {"a": 7.613, "b": 8.228, "c": 11.872, "beta": 96.67}, "sites": [["C", "2a", 0.0325, 0, 0.4385], ["C", "2a", 0.0078, 0.4632, 0.4531], ["C", "2a", 0.0414, 0.5259, 0.7723], ["C", "2a", 0.0886, 0.4748, 0.6571], ["C", "2a", 0.1262, 0.9804, 0.649], ["C", "2a", 0.1756, 0.4011, 0.4422], ["C", "2a", 0.2534, 0.4031, 0.6468], ["C", "2a", 0.2738, 0.7987, 0.9036], ["C", "2a", 0.2795, 0.3589, 0.8455], ["C", "2a", 0.2935, 0.3688, 0.5372], ["C", "2a", 0.3118, 0.6459, 0.8606], ["C", "2a", 0.3415, 0.5591, 0.1623], ["C", "2a", 0.3863, 0.9303, 0.8996], ["C", "2a", 0.4119, 0.2606, 0.185], ["C", "2a", 0.4549, 0.414, 0.1474], ["C", "2a", 0.4743, 0.6288, 0.8167], ["C", "2a", 0.4767, 0.9688, 0.2336], ["H", "2a", -0.0059, 0.6513, 0.768], ["H", "2a", 0.0637, 0.0125, 0.7243], ["H", "2a", 0.0664, 0.9505, 0.2029], ["H", "2a", 0.1612, 0.0513, 0.4284], ["H", "2a", 0.1958, 0.8652, 0.6671], ["H", "2a", 0.2263, 0.0713, 0.6366], ["H", "2a", 0.1788, 0.2637, 0.8381], ["H", "2a", 0.2128, 0.3738, 0.359], ["H", "2a", 0.202, 0.5269, 0.1571], ["H", "2a", 0.2879, 0.2431, 0.2201], ["H", "2a", 0.3567, 0.6503, 0.0975], ["H", "2a", 0.3498, 0.0463, 0.9331], ["H", "2a", 0.3764, 0.3348, 0.9187], ["H", "2a", 0.3757, 0.9068, 0.1756], ["H", "2a", 0.3814, 0.6152, 0.2449], ["H", "2a", 0.42, 0.9907, 0.3126], ["N", "2a", 0.1918, 0.5137, 0.8615], ["N", "2a", 0.3706, 0.3603, 0.7442], ["Br", "2a", 0.0597, 0.8353, 0.9681], ["Br", "2a", 0.4902, 0.7626, 0.4839]], "relaxed_in": "r²SCAN+rVV10", "before_relaxation": {"source": "a measured one from the Crystallography Open Database", "space_group": "P2_1", "cell": {"a": 7.666, "b": 8.383, "c": 12.047, "beta": 96.19}, "sites": [["C", "2a", 0.0205, 0, 0.4344], ["C", "2a", 0.0211, 0.4604, 0.4595], ["C", "2a", 0.0462, 0.5274, 0.7738], ["C", "2a", 0.0958, 0.4748, 0.661], ["C", "2a", 0.1071, 0.9829, 0.6423], ["C", "2a", 0.1875, 0.3952, 0.4511], ["C", "2a", 0.2592, 0.4028, 0.653], ["C", "2a", 0.2751, 0.8002, 0.9002], ["C", "2a", 0.2826, 0.3659, 0.8493], ["C", "2a", 0.3007, 0.3634, 0.5453], ["C", "2a", 0.3131, 0.6491, 0.8591], ["C", "2a", 0.3395, 0.5534, 0.1602], ["C", "2a", 0.385, 0.9286, 0.8952], ["C", "2a", 0.4126, 0.2617, 0.1867], ["C", "2a", 0.4556, 0.4117, 0.15], ["C", "2a", 0.4742, 0.6324, 0.8161], ["C", "2a", 0.4752, 0.9726, 0.2313], ["H", "2a", 0.0028, 0.6387, 0.768], ["H", "2a", 0.0444, 0.0173, 0.7049], ["H", "2a", 0.0508, 0.9594, 0.2055], ["H", "2a", 0.1319, 0.0458, 0.4268], ["H", "2a", 0.1675, 0.8819, 0.6613], ["H", "2a", 0.1934, 0.0643, 0.6274], ["H", "2a", 0.1949, 0.2788, 0.8445], ["H", "2a", 0.2227, 0.3725, 0.3795], ["H", "2a", 0.223, 0.5173, 0.1757], ["H", "2a", 0.3026, 0.2467, 0.2147], ["H", "2a", 0.3293, 0.614, 0.0903], ["H", "2a", 0.3526, 0.0294, 0.9226], ["H", "2a", 0.3673, 0.3463, 0.9159], ["H", "2a", 0.3829, 0.9225, 0.1789], ["H", "2a", 0.3903, 0.6215, 0.2215], ["H", "2a", 0.4257, 0.9909, 0.3028], ["N", "2a", 0.1936, 0.5184, 0.8626], ["N", "2a", 0.3754, 0.3634, 0.7496], ["Br", "2a", 0.0614, 0.8357, 0.9643], ["Br", "2a", 0.4862, 0.7555, 0.473]]}}, "measured": ["Measured at 100 K: a = 7.666 Å, b = 8.383 Å, c = 12.047 Å and β = 96.19° (Chem.Commun., 2014; COD 7115413). The relaxed volume is 4.0% smaller. In the measured cell, the relaxed fractional coordinates put every atom but H within 0.17 Å of its measured place, and every H within 0.38 Å. A measured place of H is often rough, above all where it was found with X-rays, which hardly see H and put it too near the atom that it is bonded to."], "notes_on_the_results": {"notes": ["DFT reaches this structure both by itself and after a learned potential has taken the relaxation's first steps. No distortion of lower symmetry was looked for, except any that an order of spins or orbitals brings, so the crystal may be unstable against one.", "The strongest bonds, judged by their lengths, form separate C₁₇H₁₆N₂Br₂ groups, and the shortest contact between those is H–H at 2.10 Å. Between atoms other than H it is N–Br at 3.29 Å.", "No moments survive from a start with parallel spins.", "The band gap is indirect, from the zone-boundary point k = (0, 0, 0.5) to Γ. At their nearest, the two edges' k-points lie 0.27 Å⁻¹ apart. The least direct gap lies at a point near k = (0.04, 0, −0.16). Here k is in the reciprocal axes of the conventional cell."]}, "run_times": {"relaxation_and_ground_state": ["The learned potential PET-MAD, first guess at the structure, which DFT may not use (74 atoms): 58 s on 4 vCPUs (AMD EPYC).", "r²SCAN+rVV10 single point, 2 runs (74 atoms, 12 k-points, spin-polarised): 16 to 25 s each on 16 vCPUs (AMD EPYC).", "r²SCAN+rVV10 relaxation, 3 runs (74 atoms): from 81 s (12 k-points, 11 steps) to 1.7 min (12 k-points, 14 steps) on 16 vCPUs (Intel Xeon), summing to 4.4 min.", "r²SCAN+rVV10 single point with band energies, 3 runs (74 atoms, 12 k-points): from 17 s (bands at 10 k-points) to 59 s (bands at 20 k-points) on 16 vCPUs, summing to 1.9 min.", "Together these used 1.9 vCPU-hours."]}}